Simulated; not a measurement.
{"formula": "Ba2Ag2TeSeF2", "space_group": "P4mm", "property": "relaxed structure and formation energy", "method": {"name": "r²SCAN", "program": "dft", "known_error": "On compounds other than oxides and halides in our tests, it missed measured formation enthalpies by 0.06 eV per atom and volumes by 1.6% on average. Its competing phases and elements may have used one too. Put on one zero, their energies agreed within 0.13 meV per atom in nine of ten, but about one magnetic run in fifty ended in another state."}, "notes": ["A learned potential took the relaxation's first steps, and DFT finished it. No distortion of lower symmetry was looked for, except any that an order of spins or orbitals brings, so the crystal may be unstable against one.", "The values with spin–orbit coupling rest on a further run, with no atom moved. All the others leave it out.", "The hull is built from a list of measured and predicted phases of these elements, in the same method. Most of those were relaxed by a learned potential and then loosely by DFT, which in a few left the potential's cell as it was.", "In our tests the cohesive energies of 22 transition metals missed by 0.4 eV per atom on average, and a compound carries its elements' errors in proportion.", "A label such as Ba1 counts that element's sites, in the structure's order.", "Our list of phases has no other structure of this formula, so none was compared.", "r²SCAN puts Cu's and Ag's filled d levels too high, so such a compound's gap is typically 0.6 to 1.1 eV too narrow, and can close.", "With spin–orbit coupling a gap in r²SCAN is usually too narrow, so it needn't be nearer the real one than the gap without."], "values": {"formation_energy_eV_per_atom": -2.234, "energy_above_hull_meV_per_atom": 4, "cohesive_energy_eV_per_atom": 4.28, "band_gap_eV": 1.8, "gap_is_direct": true, "least_direct_gap_eV": 1.8, "density_g_per_cm3": 6.41, "volume_Å3_per_atom": 23.79, "magnetic_order": "none", "formation_energy_with_spin_orbit_eV_per_atom": -2.231, "band_gap_with_spin_orbit_eV": 1.64, "least_direct_gap_with_spin_orbit_eV": 1.64, "dimensions_of_bonding": 3, "is_polar": true, "nearest_neighbours_Å": {"Ba–F": 2.65, "Ag–Se": 2.8, "Ag–Te": 2.88}, "neighbours": {"Ag": "2 Se at 2.80 Å, 2 Te at 2.88 Å and 4 Ag at 3.15 Å [AgSe₂Te₂ tetrahedron, angles 101 to 113°]", "Ba1": "4 F at 2.68 Å and 4 Se at 3.46 Å", "Ba2": "4 F at 2.65 Å and 4 Te at 3.59 Å [BaF₄Te₄ square antiprism]", "Te": "4 Ag at 2.88 Å and 4 Ba at 3.59 Å", "Se": "4 Ag at 2.80 Å and 4 Ba at 3.46 Å", "F": "4 Ba (2 at 2.65 and 2 at 2.68 Å)"}, "shortest_distances_of_other_pairs_Å": {"Ag–Ba": 3.85}, "lowest_mixture_of_other_formulas": [{"formula": "BaAgSeF", "space_group": "P4/nmm", "share_of_atoms": 0.5, "formation_energy_eV_per_atom": -2.28, "structure_is_from": "the Materials Project"}, {"formula": "BaAgTeF", "space_group": "P4/nmm", "share_of_atoms": 0.5, "formation_energy_eV_per_atom": -2.196, "structure_is_from": "the Materials Project"}], "energy_above_that_mixture_meV_per_atom": 4}, "structure": {"cell": {"a": 4.449, "c": 9.616}, "sites": [["Ag", "2c", 0.5, 0, 0], ["Ba", "1a", 0, 0, 0.3269], ["Ba", "1b", 0.5, 0.5, 0.6307], ["Te", "1a", 0, 0, 0.8102], ["Se", "1b", 0.5, 0.5, 0.1773], ["F", "2c", 0.5, 0, 0.4818]], "relaxed_in": "r²SCAN", "before_relaxation": {"source": "a calculated one from the Open Quantum Materials Database", "space_group": "P4mm", "cell": {"a": 4.435, "c": 9.474}, "sites": [["Ag", "2c", 0.5, 0, 0], ["Ba", "1a", 0, 0, 0.3244], ["Ba", "1b", 0.5, 0.5, 0.6359], ["Te", "1a", 0, 0, 0.8088], ["Se", "1b", 0.5, 0.5, 0.1793], ["F", "2c", 0.5, 0, 0.4826]]}}, "notes_on_the_results": {"notes": ["Through its 2 Te and 2 Se, Ag shares edges with 4 Ag and 4 Ba, and corners with 4 Ag (Ag–Te/Se–Ag 101 to 105°) and 8 Ba. Through its 4 Se and 4 F, Ba1 shares faces with 4 Ba, edges with 4 Ag and 4 Ba, and corners with 8 Ag and 4 Ba. Through its 4 Te and 4 F, Ba2 shares faces with 4 Ba, edges with 4 Ag and 4 Ba, and corners with 8 Ag and 4 Ba.", "The formation energy is relative to fcc Ag, bcc Ba, trigonal Te, trigonal Se and F₂ molecules.", "No moments survive from a start with parallel spins.", "The band gap is direct, at Γ."]}, "run_times": {"relaxation_and_ground_state": ["The learned potential PET-MAD, first guess at the structure, which DFT may not use (8 atoms): 10 s on 4 vCPUs (Intel Xeon).", "r²SCAN single point, 3 runs (8 atoms): from 8 s (32 k-points) to 22 s (196 k-points) on 4 vCPUs (AMD EPYC), summing to 46 s.", "r²SCAN relaxation (8 atoms, 75 k-points, 6 steps): 19 s on 4 vCPUs (AMD EPYC).", "r²SCAN single point with band energies, 2 runs (8 atoms, 75 k-points): 15 s (bands at 3 k-points) and 30 s (bands at 58 k-points) on 4 vCPUs (AMD EPYC).", "r²SCAN+SOC single point with band energies (8 atoms, 32 k-points, bands at 9 k-points): 28 s on 4 vCPUs (AMD EPYC).", "r²SCAN+SOC single point with band energies (8 atoms, 32 k-points, with a search for the band edges over many further k-points): 13 s on 16 vCPUs (AMD EPYC).", "Together these used 13 vCPU-minutes."]}}